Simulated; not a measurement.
{"formula": "BaLaAgTe2S", "space_group": "Cmcm", "property": "Seebeck coefficient against doping and temperature", "of": {"carriers": "electrons"}, "method": {"name": "Boltzmann equation at a constant relaxation time, on r²SCAN's bands with spin–orbit coupling and without rVV10", "program": "The DFT code and BoltzTraP2 26.3.1", "known_error": "In our only tests with gaps over 1 eV in r²SCAN, on three oxides and TiCoSb, whose gaps reach 2.2 eV, it fell short of all 14 measured coefficients, typically by a third. Our checks add no k-points between the lines that a note describes, so a value can occasionally be off by several times what they show, above all where many bands cross near an edge, as in a supercell."}, "notes": ["Each mass is that of one parabolic band with as many electrons and the same conductivity or Seebeck coefficient.", "The values without an axis are for grains of all orientations side by side.", "While one sign of carrier conducts, the coefficient depends on how the relaxation time changes with energy, and not on its length. The second set of values has scattering in proportion to the density of states, which in doped crystals missed measurements by more, nearly always falling short, and sometimes had the wrong sign.", "The highest power factor is sought among the dopings of 10¹⁷ to 10²¹ per cm³ that give the coefficient the carriers' own sign, and leave the Fermi level within 0.5 eV of the gap.", "Doping only moves the Fermi level in the static crystal's bands, which is crude at 10²¹ per cm³. Phonon drag and polarons are left out, and whether the crystal can be so doped or so heated isn't calculated.", "The remaining notes are on the crystal's structure and ground state.", "r²SCAN+rVV10 puts Cu's and Ag's filled d levels too high, so such a compound's gap is typically 0.6 to 1.1 eV too narrow, and can close.", "With spin–orbit coupling a gap in r²SCAN+rVV10 is usually too narrow, so it needn't be nearer the real one than the gap without."], "structure": {"cell": {"a": 4.518, "b": 14.862, "c": 11.006}, "sites": [["Ag", "4c", 0, 0.4775, 0.25], ["Ba", "4c", 0, 0.7263, 0.25], ["La", "4a", 0, 0, 0], ["Te", "8f", 0, 0.3527, 0.0604], ["S", "4c", 0, 0.07, 0.25]], "relaxed_in": "r²SCAN+rVV10", "starting_structure": "a calculated one from the Open Quantum Materials Database"}, "values": {"net_doping_per_cm3": [1e+18, 1e+19, 1e+20, 1e+21], "seebeck_coefficient_microvolt_per_K": {"300 K": [-425, -233, -81, -22], "600 K": [-518, -322, -144, -43], "900 K": [-571, -377, -191, -63]}, "seebeck_coefficient_with_scattering_by_density_of_states_microvolt_per_K": {"300 K": [-378, -189, -50, -1], "600 K": [-465, -270, -98, -7], "900 K": [-515, -320, -136, -15]}, "seebeck_coefficient_by_axis_microvolt_per_K": {"a": {"300 K": [-427, -235, -83, -24], "600 K": [-522, -326, -148, -50], "900 K": [-577, -383, -197, -72]}, "b": {"300 K": [-424, -232, -79, -14], "600 K": [-515, -319, -140, -28], "900 K": [-564, -370, -183, -44]}, "c": {"300 K": [-423, -231, -78, null], "600 K": [-513, -317, -139, -43], "900 K": [-567, -370, -184, -60]}}, "conductivity_over_relaxation_time_1e18_per_ohm_m_s": {"300 K": [0.049, 0.49, 4.6, 34], "600 K": [0.047, 0.46, 4.4, 33], "900 K": [0.044, 0.44, 4.2, 32]}, "conductivity_over_relaxation_time_by_axis_1e18_per_ohm_m_s": {"a": {"300 K": [0.071, 0.71, 6.9, 57], "600 K": [0.069, 0.69, 6.7, 57], "900 K": [0.067, 0.67, 6.5, 56]}, "b": {"300 K": [0.044, 0.44, 4.0, 25], "600 K": [0.041, 0.41, 3.8, 24], "900 K": [0.038, 0.38, 3.6, 23]}, "c": {"300 K": [0.032, 0.32, 2.9, null], "600 K": [0.03, 0.29, 2.7, 19], "900 K": [0.027, 0.27, 2.6, 18]}}, "undoped_seebeck_coefficient_microvolt_per_K": {"600 K": -119, "900 K": -117}, "undoped_seebeck_coefficient_with_scattering_by_density_of_states_microvolt_per_K": {"600 K": -597, "900 K": -466}, "undoped_seebeck_coefficient_by_axis_microvolt_per_K": {"a": {"600 K": -53, "900 K": -99}, "b": {"600 K": 67, "900 K": 32}, "c": {"600 K": -819, "900 K": -525}}, "undoped_conductivity_over_relaxation_time_1e18_per_ohm_m_s": {"600 K": 4e-05, "900 K": 0.0036}, "undoped_conductivity_over_relaxation_time_by_axis_1e18_per_ohm_m_s": {"a": {"600 K": 6.3e-05, "900 K": 0.0056}, "b": {"600 K": 4.1e-05, "900 K": 0.0036}, "c": {"600 K": 1.7e-05, "900 K": 0.0016}}, "undoped_carriers_of_each_sign_per_cm3": {"600 K": 490000000000000.0, "900 K": 4.9e+16}, "fermi_level_above_the_conduction_band_bottom_eV": {"300 K": [-0.06, 0.0, 0.12, 0.49], "600 K": [-0.18, -0.06, 0.1, 0.48], "900 K": [-0.32, -0.14, 0.07, 0.47]}, "conductivity_mass_in_electron_masses": {"300 K": [0.57, 0.58, 0.61, 0.83], "600 K": [0.6, 0.61, 0.63, 0.84], "900 K": [0.64, 0.64, 0.67, 0.87]}, "seebeck_mass_in_electron_masses": {"300 K": [0.59, 0.59, 0.61, 0.72], "600 K": [0.6, 0.61, 0.62, 0.72], "900 K": [0.62, 0.62, 0.64, 0.72]}, "highest_power_factor_over_relaxation_time_1e10_W_per_m_K2_s": {"300 K": 3.3, "600 K": 9.2, "900 K": 17}, "doping_at_that_power_factor_per_cm3": {"300 K": 4e+19, "600 K": 1e+20, "900 K": 2e+20}, "seebeck_coefficient_at_that_power_factor_microvolt_per_K": {"300 K": -132, "600 K": -134, "900 K": -136}, "gap_of_these_bands_eV": 1.19}, "ground_state": {"method": "r²SCAN+rVV10", "program": "dft", "energy_above_hull_meV_per_atom": 20, "magnetic_order": "none"}, "notes_on_the_results": {"notes": ["The bands have a gap of 1.19 eV, against a gap of 1.36 eV without spin–orbit coupling. r²SCAN puts empty f bands too low and filled ones too high, so these results would be unreliable if the narrow f bands of La lay near a band edge, which this calculation doesn't tell.", "Within 0.3 eV of their bottom, the conduction bands have minima at the zone-boundary point k = (0, 1, 0) (one valley). Here k is in the reciprocal axes of the conventional cell. Valleys with a barrier of under 15 meV between them count as one. Where two bands cross, the interpolation can make the crossing look like a valley.", "The sums count the calculated bands' states within 1.2 eV of the band edges, with BoltzTraP2's limit on the Fermi function's argument (fd._FD_XMAX) set to 60. For the second set, our script finds the mean squared velocity at each energy in bins of 0.005 meV, on up to eight randomly shifted k-meshes.", "BoltzTraP2 interpolated the bands from 355 k-points that symmetry leaves distinct, and misses further points near the edges by about 1 meV. The crystal's lattice planes lie up to 11.0 Å apart, so each k-point near a band edge was put on a line of 12 across the zone, at right angles to those planes. As a check, the sums were repeated with lines of half as many, and with a Fourier series that is smoother from one line to the next, each time with other random shifts. That changes the given tables of Seebeck coefficients and conductivities by 5% or less, with a coefficient's size taken as at least 86 μV/K and at most 500. Any that it changes by over 5%, or doesn't give, is null, as is an axis's coefficient wherever its conductivity is. So is any mass or power factor that rests on one, or itself changes by over 10%, or whose best doping isn't settled.", "The undoped values hang on the gap, and the coefficient above all on the assumption that electrons and holes have the same relaxation time. At 600 and 900 K they hold only for a perfect crystal, since a real one's defects can outnumber so few carriers. At 300 K so few carriers cross the gap that they aren't given."]}, "run_times": {"this_property": ["r²SCAN single point, 2 runs (12 atoms): 12 s (24 k-points) and 28 s (120 k-points) on 4 vCPUs (AMD EPYC).", "r²SCAN single point with band energies, 2 runs (12 atoms, 24 k-points): 13 s (bands at 15 k-points) and 21 s (bands at 49 k-points) on 4 vCPUs (AMD EPYC).", "r²SCAN+SOC single point with band energies, 3 runs (12 atoms, 24 k-points): from 28 s (bands at 76 k-points) to 37 s (bands at 28 k-points) on 16 vCPUs, summing to 96 s.", "r²SCAN+SOC single point with band energies (12 atoms, 24 k-points, bands at 198 k-points): 3.2 min on 16 vCPUs (Intel Xeon).", "BoltzTraP2, band interpolation and Boltzmann transport, 3 runs (12 atoms, 11 bands): from 10 s (355 irreducible k-points) to 13 s (245 irreducible k-points) on 4 vCPUs (AMD EPYC), summing to 34 s.", "BoltzTraP2, band interpolation and search for valleys (12 atoms, 11 bands, 163 irreducible k-points): 2 s on 4 vCPUs (Intel Xeon).", "Together these used 85 vCPU-minutes."]}}